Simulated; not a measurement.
{"formula": "CuAlO2", "space_group": "R-3m", "property": "the electronic and static permittivities, Born charges and optical vibrations at Γ", "method": {"name": "a repeat of the dielectric response, starting from the crystal as relaxed in r²SCAN", "program": "VASP 6.6.1", "run_in": "r²SCAN", "the_first_calculation_was_run_in": "r²SCAN", "as_run": ["VASP calculated the response to a field from finite fields, and the vibrations at Γ from displacements in r²SCAN, for the crystal as our DFT code relaxed it."], "by_quantity": ["birefringence: r²SCAN, of the electrons alone, at long wavelengths; in size", "refractive index: r²SCAN, of the electrons alone, at long wavelengths"], "the_first_calculation_in_general": "Perturbation theory gives the electronic permittivity and, except in most magnets, the Born charges. Where it can't take the ground state's functional, another stands in. Harmonic vibrations give the ions' part. Against measurements, r²SCAN's electronic permittivity was typically 5% off (HSE06's 2%), at worst 31% high or 66% low, and the top frequency 3%. Across 120 crystals, r²SCAN's static permittivity was typically 4% off below 20, and 21% above. Our DFT code gives the electrons' response and force constants. A repeat uses VASP. Our own scripts take slopes where runs give only forces or Berry phases, impose symmetry and sum rules, find the modes, and apply Gonze and Lee's formulas.", "caveats": ["VASP's response to a field is on a fixed k-mesh, and unlike our DFT code's has no test of its own error."]}, "notes": ["VASP calculated the response to a field from finite fields, and the vibrations at Γ from displacements in r²SCAN, for the crystal as our DFT code relaxed it.", "VASP's response to a field is on a fixed k-mesh, and unlike our DFT code's has no test of its own error. We set its finite fields up to 2.5 times as strong as those from which VASP warns of tunnelling."], "structure": {"cell": {"a": 2.845, "c": 16.943}, "sites": [["Cu", "3a", 0, 0, 0], ["Al", "3b", 0, 0, 0.5], ["O", "6c", 0, 0, 0.1098]], "relaxed_in": "r²SCAN", "starting_structure": "a calculated one from the Materials Project"}, "values": {"electronic_permittivity": 5.22, "static_permittivity": 9.0, "refractive_index": 2.286, "birefringence": 0.35, "lowest_optical_vibration_at_Γ_in_cm⁻¹": 157, "highest_vibration_at_Γ_without_the_longitudinal_shift_in_cm⁻¹": 771, "highest_vibration_at_Γ_with_the_longitudinal_shift_in_cm⁻¹": 879}, "notes_on_the_results": {"notes": ["Electronic permittivity ε∞, with the ions held: 5.74 in the plane of a and b and 4.19 along c, with a mean of 5.22. Well below the gap and above the vibrations, the mean gives a refractive index of 2.286, and the birefringence is 0.350, with the lower index for a field along c.", "Born charges in e, as means over directions: Cu +1.08 (principal values +0.85, +0.85 and +1.52), Al +3.02, O −2.05.", "Static permittivity, with the ions free and the cell held: 10.1 in the plane of a and b and 6.72 along c, with a mean of 8.98. Of the 3.76 that the ions add to the mean, 2.65 comes from the vibration at 509 cm⁻¹ (kinetic energy 51% O and 49% Al) and 0.84 from that at 694 cm⁻¹ (62% O and 36% Al). The lowest vibration that adds 0.1 or more is at 157 cm⁻¹ (48% Cu, 29% Al and 23% O), and adds 0.27. The polar vibrations' mean frequency, weighted by what each adds and taken over inverse squares, is 406 cm⁻¹.", "Optical vibrations at Γ, without the longitudinal shift, in cm⁻¹: 157* (×2), 430 (×2), 462*, 509* (×2), 694*, 771. Those marked * are infrared-active. The lowest one's kinetic energy is 48% Cu, 29% Al and 23% O, and the highest one's 100% O. With the field that a long polar wave brings, the highest frequency in any direction is 879 cm⁻¹, and that vibration's kinetic energy is 63% O and 34% Al."]}, "run_times": {"this_calculation": ["VASP, r²SCAN finite-field permittivity and Born charges with their ground state (4 atoms, 10×10×10 k-mesh): 12 min on 16 vCPUs (AMD EPYC).", "VASP, r²SCAN forces in one displaced cell for Γ phonons, 6 runs (4 atoms, 400 k-points): 14 to 26 s each on 16 vCPUs, summing to 1.8 min.", "Together these used 3.7 vCPU-hours."]}}